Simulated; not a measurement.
{"formula": "Ba2InOsO6", "space_group": "Fm-3m", "property": "Bader charges", "method": {"name": "r²SCAN, with Bader's analysis of the density", "program": "our DFT code", "known_error": "In our tests on over 100 crystals, our DFT code's and VASP's mean charges of an element differed by 0.01 e in the median, and by about 0.3 e at most, in perchlorates, where our DFT code's match a calculation with all the electrons."}, "notes": ["A Bader charge is not an oxidation state: in a salt it's usually smaller, and in an alloy it also counts how the atoms share the space.", "Our own script averages the atoms' charges, and gives any maximum of the density on a bond between two like atoms of a non-metal or metalloid to those atoms.", "The values leave out spin–orbit coupling.", "The remaining notes are on the crystal's structure and ground state.", "The magnetic orders were compared without spin–orbit coupling, which is strong on Os, and can change which is lowest.", "r²SCAN can choose the wrong magnetic order, or give one to a crystal that really has none."], "caution": "The crystal's structure or ground state is in some doubt; see the notes after the results.", "values": {"mean_charges_e": {"Ba": 1.59, "In": 2.03, "Os": 2.32, "O": -1.26}, "mean_basin_volumes_Å3": {"Ba": 21.6, "In": 10.8, "Os": 10.5, "O": 12.5}}, "structure": {"cell": {"a": 8.237}, "sites": [["Ba", "8c", 0.25, 0.25, 0.25], ["In", "4a", 0, 0, 0], ["Os", "4b", 0.5, 0.5, 0.5], ["O", "24e", 0.2608, 0, 0]], "relaxed_in": "r²SCAN", "starting_structure": "a calculated one from the Materials Cloud three-dimensional crystals database, as copied in the data set Massive Atomic Diversity"}, "ground_state": {"method": "r²SCAN", "program": "our DFT code", "energy_above_hull_meV_per_atom": 0, "magnetic_order": "antiferromagnetic"}, "notes_on_the_results": {"notes": ["The remaining notes are on the crystal's structure and ground state.", "Without a U, the gap in r²SCAN of a compound with moments on an open d shell can be several times too narrow."]}, "run_times": {"this_property": ["Our DFT code, r²SCAN single point with Bader charges (20 atoms, 150 k-points, spin-polarised): 18 s on 16 vCPUs (AMD EPYC)."]}}